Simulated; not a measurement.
{"material": "PtSn₂ with Ag on 2 of 7 Pt sites and Al on 4 of 14 Sn sites", "family": "alloyed compounds of solder joints and wire bonds", "design": {"compound": "PtSn2", "pad_additive": "Ag", "pad_percent": 30, "solder_additive": "Al", "solder_percent": 30}, "formula": "Pt5Ag2Sn10Al4", "started_from": "a measured structure of the plain compound (Durussel et al., Journal of Alloys and Compounds 215, 175, 1994; Crystallography Open Database 1539835)", "space_group_of_that_start": "Fm-3m", "method": "r²SCAN, at 0 K, with the cell and atoms relaxed and without spin–orbit coupling", "check_against_measurements": {"summary": "For plain compounds the change of volume passed its check against diffraction, where differences between two missed by 1.6 percentage points (root mean square, 106 crystals), or 2.1 for those of Fe and Co (19). So did an additive's effect on it in alloys without Fe or Co, missing by 0.8 in 10 series. The heat was compared with calorimetry on 52 crystals, and on 11 additions, whose effects it missed by 3.7 kJ for each mole of atoms, against a bar of 2.5, and the energy above rivals is unchecked.", "properties": {"change of volume": {"bar": "missed, with an error in an additive's effect of 1.01 percentage points in alloys with Fe or Co, the only ones that missed, against a bar of 1 and 1.7 for predicting no change", "least_change_taken_as_resolved": "2.2 percentage points"}, "heat of reaction": {"bar": "missed, with an error in a change of 11 kJ for each mole of atoms, against a bar of 8 and 27 for predicting no change", "least_change_taken_as_resolved": "11.1 kJ/mol of atoms"}}}, "warnings": "The compound is in the lowest of the ordered structures that were tried, which isn't always the one that is known, and it may form only when hot or under pressure. Most measured compounds of Cu, Ni, Fe and Co give out more heat than is calculated, so a positive heat needn't mean that one doesn't form. The rivals are the elements and a list of binary compounds, calculated in the same way, with no solid solutions or ternary compounds. Phonons aren't tested.", "volume_change_on_forming_from_the_solid_elements_percent": 1.32, "heat_of_formation_kJ_per_mole_of_atoms": -42.98, "energy_above_its_rivals_kJ_per_mole_of_atoms": 7.57, "rivals_lowest_mixture_by_shares_of_the_atoms": {"Ag3Sn": 0.127, "Pt2Al3": 0.317, "PtSn4": 0.556}, "largest_move_of_an_atom_on_relaxing_angstrom": 0.26, "largest_strain_of_the_cells_shape_percent": 1.0, "passes_the_test_of_stability": false, "test_of_stability": "On relaxing, no atom moves by over 0.6 Å and the cell's shape strains by at most 12%. The crystal also lies at most 5 kJ for each mole of atoms above its rivals, or, if the compound without additives already lies above its own rivals, at most 5 kJ more than that.", "volume_cubic_angstrom_per_atom": 21.727, "density_g_per_cm3": 9.048, "structure_before_relaxing": {"cell_angstrom": [[7.8304, 0.0, 0.0], [-1.3051, 7.7209, 0.0], [-1.3051, -1.5442, 7.5649]], "symbols": ["Ag", "Sn", "Sn", "Ag", "Sn", "Sn", "Pt", "Al", "Sn", "Pt", "Sn", "Al", "Pt", "Al", "Al", "Pt", "Sn", "Sn", "Pt", "Sn", "Sn"], "fractional_positions": [[0.92857, 0.71429, 0.85714], [0.25, 0.75, 0.75], [0.89286, 0.82143, 0.53571], [0.07143, 0.28571, 0.14286], [0.39286, 0.32143, 0.03571], [0.03571, 0.39286, 0.82143], [0.21429, 0.85714, 0.42857], [0.53571, 0.89286, 0.32143], [0.17857, 0.96429, 0.10714], [0.5, 0.0, 0.0], [0.82143, 0.03571, 0.89286], [0.46429, 0.10714, 0.67857], [0.35714, 0.42857, 0.71429], [0.67857, 0.46429, 0.60714], [0.32143, 0.53571, 0.39286], [0.64286, 0.57143, 0.28571], [0.96429, 0.60714, 0.17857], [0.60714, 0.67857, 0.96429], [0.78571, 0.14286, 0.57143], [0.10714, 0.17857, 0.46429], [0.75, 0.25, 0.25]]}, "structure_after_relaxing": {"cell_angstrom": [[7.8715, 0.0123, -0.0216], [-1.3, 7.6396, 0.0082], [-1.335, -1.526, 7.588]], "symbols": ["Ag", "Sn", "Sn", "Ag", "Sn", "Sn", "Pt", "Al", "Sn", "Pt", "Sn", "Al", "Pt", "Al", "Al", "Pt", "Sn", "Sn", "Pt", "Sn", "Sn"], "fractional_positions": [[0.92269, 0.71138, 0.85261], [0.26261, 0.75178, 0.74599], [0.88198, 0.82196, 0.53045], [0.07731, 0.28862, 0.14739], [0.39425, 0.3227, 0.02817], [0.03054, 0.39008, 0.80445], [0.24227, 0.85811, 0.43785], [0.53232, 0.89052, 0.33361], [0.19407, 0.95883, 0.1168], [0.5, -0.0, -0.0], [0.80593, 0.04117, 0.8832], [0.46768, 0.10948, 0.66639], [0.37482, 0.42423, 0.70045], [0.65202, 0.44228, 0.58533], [0.34798, 0.55772, 0.41467], [0.62518, 0.57577, 0.29955], [0.96946, 0.60992, 0.19555], [0.60575, 0.6773, 0.97183], [0.75773, 0.14189, 0.56215], [0.11802, 0.17804, 0.46955], [0.73739, 0.24822, 0.25401]]}, "additives_sites": "One ordered arrangement, the lowest that the learned potential PET-MAD found on relaxing candidates. It also gave the starting volume.", "run_times": ["search of arrangements with the learned potential PET-MAD (21 atoms): 66 s on 16 vCPUs (AMD EPYC).", "r²SCAN relaxation of the cell, 2 runs (21 atoms): 458 to 462 s each on 16 vCPUs (Intel Xeon).", "r²SCAN bands in the DFT code (21 atoms): 144 s on 16 vCPUs (Intel Xeon)."]}